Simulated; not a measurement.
{"formula": "NaTl3Pa2S6", "space_group": "C2/m", "property": "Bader charges", "method": {"name": "r²SCAN+rVV10, with Bader's analysis of the density", "program": "our DFT code", "known_error": "In our tests on over 100 crystals, our DFT code's and VASP's mean charges of an element differed by 0.01 e in the median, and by about 0.3 e at most, in perchlorates, where our DFT code's match a calculation with all the electrons."}, "notes": ["A Bader charge is not an oxidation state: in a salt it's usually smaller, and in an alloy it also counts how the atoms share the space.", "Our own script averages the atoms' charges, and gives any maximum of the density on a bond between two like atoms of a non-metal or metalloid to those atoms.", "Electrons between the atoms, as in an electride, count as an atom's unless the density has a maximum there.", "The values leave out spin–orbit coupling.", "The remaining notes are on the crystal's structure and ground state.", "Few compounds of Pa have been made, so a missing competing phase is likelier than usual.", "A partly filled 5f shell has several states in r²SCAN, and a calculation can end in one that is up to 0.1 eV per atom above the lowest, with another gap and another ranking of the magnetic orders.", "r²SCAN puts the filled 5f levels of protactinium too high and the empty ones too low, which can close a gap.", "r²SCAN+rVV10 can give a metal moments that are too large, or that the real one lacks, and can choose the wrong order."], "caution": "The crystal's structure or ground state is in some doubt; see the notes after the results.", "structure": {"cell": {"a": 18.976, "b": 3.995, "c": 8.842, "beta": 109.82}, "sites": [["Na", "2a", 0, 0, 0], ["Tl", "2c", 0, 0, 0.5], ["Tl", "4i", 0.3457, 0, 0.1724], ["Pa", "4i", 0.3356, 0, 0.6818], ["S", "4i", 0.1686, 0, 0.111], ["S", "4i", 0.1798, 0, 0.5458], ["S", "4i", 0.4788, 0, 0.7585]], "relaxed_in": "r²SCAN+rVV10", "starting_structure": "a calculated one from the Alexandria database"}, "values": {"mean_charges_e": {"Na": 0.86, "Tl": 0.6, "Pa": 2.19, "S": -1.17}, "mean_basin_volumes_Å3": {"Na": 9.2, "Tl": 29.7, "Pa": 20.1, "S": 29.4}}, "ground_state": {"method": "r²SCAN+rVV10", "program": "our DFT code", "energy_above_hull_meV_per_atom": 51, "magnetic_order": "antiferromagnetic", "kind_of_order_is_decided_in_this_method": false}, "notes_on_the_results": {"notes": ["The remaining notes are on the crystal's structure and ground state.", "The ground state's moments on protactinium are the spins alone, without the orbital moments that spin–orbit coupling brings. The real moments on protactinium, and their order, may be quite different, or they may vanish.", "The magnetic order is undecided, since the lowest states are too close to rank with confidence."]}, "run_times": {"this_property": ["Our DFT code, r²SCAN+rVV10 single point with Bader charges (24 atoms, 240 k-points, spin-polarised): 7.3 min on 16 vCPUs (Intel Xeon)."]}}